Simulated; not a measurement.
{"formula": "Sc3Hf2Co2", "space_group": "C2/m", "property": "magnetic moments under pressure", "method": {"name": "r²SCAN, from cells of slightly less and more volume with the shape and atoms relaxed, at 0 K", "program": "dft", "known_error": "In our tests of r²SCAN on three strongly magnetic metals, the net moment's fall with pressure was within 12% of the measured one in two of them, but three times too small in YFe₂, and in 29 crystals whose d ln m/d ln V was 1 or more, another meta-GGA found no magnetic order in half, and typically differed by a factor of two in the rest."}, "notes": ["The values leave out spin–orbit coupling.", "The remaining notes are on the crystal's structure and ground state.", "r²SCAN puts the magnetic metals Cr, Fe and Co too low in energy beside many of their compounds, so one that has been made can seem unstable, most of all where that element is among its competing phases.", "r²SCAN can give a metal moments that are too large, or that the real one lacks, and can choose the wrong order."], "structure": {"cell": {"a": 11.067, "b": 3.223, "c": 8.36, "beta": 115.56}, "sites": [["Sc", "2a", 0, 0, 0], ["Sc", "4i", 0.1156, 0, 0.4353], ["Hf", "4i", 0.3338, 0, 0.1811], ["Co", "4i", 0.3187, 0, 0.7643]], "relaxed_in": "r²SCAN", "starting_structure": "a calculated one from the Alexandria database"}, "values": {"log_moment_slope_with_log_volume": 3.0, "hydrostatic_bulk_modulus_GPa": 86.5}, "ground_state": {"method": "r²SCAN", "program": "dft", "energy_above_hull_meV_per_atom": 105, "magnetic_order": "antiferromagnetic"}, "notes_on_the_results": {"notes": ["With 2% less and more volume (steps of 0.02 in ln V), and the shape and atoms relaxed, in the same magnetic order, the pressure changes by +1.80 and −1.66 GPa, which is a bulk modulus of 86.5 GPa. Each 1% of volume changes a by 0.34%, b by 0.31% and c by 0.31%, and the angles too.", "The integral of the spin density's size, which is 0.44 μB per atom, changes by −6.21% when squeezed and by +5.80% when stretched, so d ln m/d ln V is 3.00."]}, "run_times": {"this_property": ["r²SCAN relaxation in a fixed cell, 7 runs (14 atoms, 405 k-points, spin-polarised): from 92 s (2 steps) to 4.5 min (5 steps) on 16 vCPUs, summing to 19 min."]}}